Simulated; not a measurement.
{"series": "Monolayers with Nb on the site of a cation beside O on the site of an anion", "what_changes": "the host", "about": "These values are gathered from the members' own records, and the series may have further members that aren't given here. A pair of members is compared in the methods that have both. The methods disagree on it if two put it in opposite orders, each by more than any stated margin, and it's otherwise too close to tell if one is within that margin. Signs are counted likewise. A percentage is null where the mean size is within the margin. Agreement between methods doesn't show that they're right.", "quantities": [{"quantity": "the neutral defect's formation energy, with every element from its own phase, in eV", "methods_and_checks": ["Plane-wave DFT, of single defects or pairs in free-standing monolayers, in cells of 72 to 252 sites at Γ, with no spin–orbit coupling. Each charge's lowest shape and spin was searched for, and charged cells are corrected to a lone defect. HSE06, r²SCAN+rVV10 and rev-vdW-DF2 are relaxed on their own lattices. The screened hybrid, whose exact exchange follows the sheet's screening, is a single point on HSE06's structure. X_Y is X on a site of Y, v a vacancy, ad an adatom and i an interstitial. The levels missed their lab check, by about 15% of the gap against 12 that were measured on substrates, and ordered those no better than chance. HSE06's type of doping was right in 24 of 26 cases. No formation energy was checked against a measurement."], "members": [{"member": "Nb_Mo–O_S in MoS₂", "HSE06": -1.69, "r²SCAN+rVV10": -2.04, "rev-vdW-DF2": -1.88}, {"member": "Nb_W–O_Se in WSe₂", "note": "In rev-vdW-DF2 a carrier spreads over the cell, unlike in HSE06.", "HSE06": -2.49, "r²SCAN+rVV10": -2.93, "rev-vdW-DF2": -2.8}, {"member": "Nb_Mo–O_Se in MoSe₂", "HSE06": -2.0, "r²SCAN+rVV10": -2.36, "rev-vdW-DF2": -2.26}, {"member": "Nb_Mo–O_Te in MoTe₂", "HSE06": -2.44, "r²SCAN+rVV10": -2.79, "rev-vdW-DF2": -2.69}, {"member": "Nb_B–O_N in h-BN", "note": "The defect bends or strains the whole cell, so its energies depend on the cell's size, and a substrate would change them. In HSE06 at the charge -1 the O is bonded only to the Nb, so the pair's name fits poorly there.", "HSE06": 4.45, "r²SCAN+rVV10": 4.56, "rev-vdW-DF2": 4.87}, {"member": "Nb_Hf–O_S in HfS₂", "HSE06": 0.15, "r²SCAN+rVV10": 0.01, "rev-vdW-DF2": -0.14}, {"member": "Nb_Pt–O_Se in PtSe₂", "note": "Its reservoir is a metal that HSE06 suits poorly. The defect overlaps its images, so this value depends on the cell's size. In r²SCAN+rVV10 it moves by +0.14 eV from Γ to the zone's boundary. In HSE06 at the charge -1 the O is bonded only to the Nb, so the pair's name fits poorly there.", "HSE06": -1.47, "r²SCAN+rVV10": -2.0, "rev-vdW-DF2": -1.85}], "agreement": {"margin": 0.1, "all methods": {"on_each_member's_sign": {"agree": 6, "disagree": 1}, "on_each_pair's_order": {"agree": 19, "disagree": 0, "too_close_to_tell": 2}}, "r²SCAN+rVV10 against HSE06": {"on_each_member's_sign": {"agree": 6, "disagree": 0, "too_close_to_tell": 1}, "on_each_pair's_order": {"agree": 19, "disagree": 0, "too_close_to_tell": 2}, "mean_difference": -0.294, "mean_absolute_difference_as_percent_of_the_mean_size": 15.5, "mean_absolute_difference_in_changes_between_members_as_percent_of_their_mean_size": 9.5}, "rev-vdW-DF2 against HSE06": {"on_each_member's_sign": {"agree": 6, "disagree": 1}, "on_each_pair's_order": {"agree": 19, "disagree": 0, "too_close_to_tell": 2}, "mean_difference": -0.18, "mean_absolute_difference_as_percent_of_the_mean_size": 14.3, "mean_absolute_difference_in_changes_between_members_as_percent_of_their_mean_size": 10.1}}}, {"quantity": "the (+1/0) level, in eV above the middle of each method's own gap", "methods_and_checks": ["Plane-wave DFT, of single defects or pairs in free-standing monolayers, in cells of 72 to 252 sites at Γ, with no spin–orbit coupling. Each charge's lowest shape and spin was searched for, and charged cells are corrected to a lone defect. HSE06, r²SCAN+rVV10 and rev-vdW-DF2 are relaxed on their own lattices. The screened hybrid, whose exact exchange follows the sheet's screening, is a single point on HSE06's structure. X_Y is X on a site of Y, v a vacancy, ad an adatom and i an interstitial. The levels missed their lab check, by about 15% of the gap against 12 that were measured on substrates, and ordered those no better than chance. HSE06's type of doping was right in 24 of 26 cases. No formation energy was checked against a measurement."], "members": [{"member": "Nb_Mo–O_S in MoS₂", "note": "HSE06's gap is 2.22 eV. At the charge +1, r²SCAN+rVV10 has another shape or spin than HSE06, and rev-vdW-DF2 starts from that.", "HSE06": -1.32, "r²SCAN+rVV10": -1.11, "rev-vdW-DF2": -1.12}, {"member": "Nb_W–O_Se in WSe₂", "note": "HSE06's gap is 2.08 eV. The defect overlaps its images, so this value depends on the cell's size. At the charge +1 the carrier is lower when spread over the cell in HSE06, where a higher state that holds it is counted.", "HSE06": -1.32, "screened hybrid": -1.27}, {"member": "Nb_Mo–O_Se in MoSe₂", "note": "HSE06's gap is 1.98 eV. At the charge +1 the carrier is lower when spread over the cell in HSE06, where a higher state that holds it is counted.", "HSE06": -1.28, "screened hybrid": -1.22, "r²SCAN+rVV10": -1.08, "rev-vdW-DF2": -1.02}, {"member": "Nb_Mo–O_Te in MoTe₂", "note": "HSE06's gap is 1.57 eV. At the charge +1 the carrier is lower when spread over the cell in HSE06 and r²SCAN+rVV10, where a higher state that holds it is counted.", "HSE06": -1.02, "screened hybrid": -0.96, "r²SCAN+rVV10": -0.85, "rev-vdW-DF2": -0.78}, {"member": "Nb_B–O_N in h-BN", "note": "HSE06's gap is 5.67 eV. In HSE06 at the charge -1 the O is bonded only to the Nb, so the pair's name fits poorly there.", "HSE06": -0.8, "screened hybrid": -0.69, "r²SCAN+rVV10": -1.12, "rev-vdW-DF2": -0.82}, {"member": "Nb_Hf–O_S in HfS₂", "note": "HSE06's gap is 2.18 eV.", "HSE06": -0.12, "screened hybrid": -0.14, "r²SCAN+rVV10": -0.06, "rev-vdW-DF2": 0.01}, {"member": "Nb_Pt–O_Se in PtSe₂", "note": "HSE06's gap is 1.98 eV. In HSE06 at the charge -1 the O is bonded only to the Nb, so the pair's name fits poorly there.", "HSE06": -0.32, "screened hybrid": -0.22, "r²SCAN+rVV10": -0.22, "rev-vdW-DF2": -0.18}], "agreement": {"margin": 0.1, "all methods": {"on_each_member's_sign": {"agree": 6, "disagree": 0, "too_close_to_tell": 1}, "on_each_pair's_order": {"agree": 14, "disagree": 1, "too_close_to_tell": 5}}, "r²SCAN+rVV10 against HSE06": {"on_each_member's_sign": {"agree": 5, "disagree": 0, "too_close_to_tell": 1}, "on_each_pair's_order": {"agree": 11, "disagree": 1, "too_close_to_tell": 3}, "mean_difference": 0.07, "mean_absolute_difference_as_percent_of_the_mean_size": 21.8, "mean_absolute_difference_in_changes_between_members_as_percent_of_their_mean_size": 34.5}, "rev-vdW-DF2 against HSE06": {"on_each_member's_sign": {"agree": 5, "disagree": 0, "too_close_to_tell": 1}, "on_each_pair's_order": {"agree": 13, "disagree": 0, "too_close_to_tell": 2}, "mean_difference": 0.158, "mean_absolute_difference_as_percent_of_the_mean_size": 20.4, "mean_absolute_difference_in_changes_between_members_as_percent_of_their_mean_size": 19.7}, "screened hybrid against HSE06": {"on_each_member's_sign": {"agree": 6, "disagree": 0}, "on_each_pair's_order": {"agree": 13, "disagree": 0, "too_close_to_tell": 2}, "mean_difference": 0.06, "mean_absolute_difference_as_percent_of_the_mean_size": 8.2, "mean_absolute_difference_in_changes_between_members_as_percent_of_their_mean_size": 8.8}}}, {"quantity": "the (0/-1) level, in eV above the middle of each method's own gap", "methods_and_checks": ["Plane-wave DFT, of single defects or pairs in free-standing monolayers, in cells of 72 to 252 sites at Γ, with no spin–orbit coupling. Each charge's lowest shape and spin was searched for, and charged cells are corrected to a lone defect. HSE06, r²SCAN+rVV10 and rev-vdW-DF2 are relaxed on their own lattices. The screened hybrid, whose exact exchange follows the sheet's screening, is a single point on HSE06's structure. X_Y is X on a site of Y, v a vacancy, ad an adatom and i an interstitial. The levels missed their lab check, by about 15% of the gap against 12 that were measured on substrates, and ordered those no better than chance. HSE06's type of doping was right in 24 of 26 cases. No formation energy was checked against a measurement."], "members": [{"member": "Nb_Mo–O_S in MoS₂", "note": "HSE06's gap is 2.22 eV.", "HSE06": -0.34, "screened hybrid": -0.31, "r²SCAN+rVV10": -0.25, "rev-vdW-DF2": -0.28}, {"member": "Nb_W–O_Se in WSe₂", "note": "HSE06's gap is 2.08 eV. In rev-vdW-DF2 and r²SCAN+rVV10 with spin–orbit coupling a carrier spreads over the cell, unlike in HSE06.", "HSE06": -0.46, "screened hybrid": -0.43, "r²SCAN+rVV10": -0.38, "rev-vdW-DF2": -0.38}, {"member": "Nb_Mo–O_Se in MoSe₂", "note": "HSE06's gap is 1.98 eV.", "HSE06": -0.33, "screened hybrid": -0.3, "r²SCAN+rVV10": -0.26, "rev-vdW-DF2": -0.31}, {"member": "Nb_Mo–O_Te in MoTe₂", "note": "HSE06's gap is 1.57 eV.", "HSE06": -0.17, "screened hybrid": -0.16, "r²SCAN+rVV10": -0.14, "rev-vdW-DF2": -0.19}, {"member": "Nb_B–O_N in h-BN", "note": "HSE06's gap is 5.67 eV. In HSE06 at the charge -1 the O is bonded only to the Nb, so the pair's name fits poorly there.", "HSE06": 1.42, "screened hybrid": 1.94, "r²SCAN+rVV10": 1.09, "rev-vdW-DF2": 0.72}, {"member": "Nb_Hf–O_S in HfS₂", "note": "HSE06's gap is 2.18 eV.", "HSE06": 0.72, "screened hybrid": 0.67, "r²SCAN+rVV10": 0.66, "rev-vdW-DF2": 0.61}, {"member": "Nb_Pt–O_Se in PtSe₂", "note": "HSE06's gap is 1.98 eV. In HSE06 at the charge -1 the O is bonded only to the Nb, so the pair's name fits poorly there.", "HSE06": 0.43, "screened hybrid": 0.53, "r²SCAN+rVV10": 0.58, "rev-vdW-DF2": 0.5}], "agreement": {"margin": 0.1, "all methods": {"on_each_member's_sign": {"agree": 7, "disagree": 0}, "on_each_pair's_order": {"agree": 16, "disagree": 0, "too_close_to_tell": 5}}, "screened hybrid against HSE06": {"on_each_member's_sign": {"agree": 7, "disagree": 0}, "on_each_pair's_order": {"agree": 20, "disagree": 0, "too_close_to_tell": 1}, "mean_difference": 0.0957, "mean_absolute_difference_as_percent_of_the_mean_size": 19.9, "mean_absolute_difference_in_changes_between_members_as_percent_of_their_mean_size": 22.2}, "r²SCAN+rVV10 against HSE06": {"on_each_member's_sign": {"agree": 7, "disagree": 0}, "on_each_pair's_order": {"agree": 19, "disagree": 0, "too_close_to_tell": 2}, "mean_difference": 0.00429, "mean_absolute_difference_as_percent_of_the_mean_size": 20.9, "mean_absolute_difference_in_changes_between_members_as_percent_of_their_mean_size": 21.0}, "rev-vdW-DF2 against HSE06": {"on_each_member's_sign": {"agree": 7, "disagree": 0}, "on_each_pair's_order": {"agree": 17, "disagree": 0, "too_close_to_tell": 4}, "mean_difference": -0.0857, "mean_absolute_difference_as_percent_of_the_mean_size": 27.4, "mean_absolute_difference_in_changes_between_members_as_percent_of_their_mean_size": 32.6}}}]}